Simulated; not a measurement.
{"formula": "CsTl2CuCl5", "space_group": "I422", "property": "relaxed structure and formation energy", "method": {"name": "r²SCAN+U+rVV10 (U = 3 eV on Cu)", "program": "our DFT code", "known_error": "On oxides, oxysalts and halides of mono- and divalent Cu in our tests, each left out of the fit of its elements' energies, it missed measured formation enthalpies by 0.02 eV per atom on average. Its competing phases and elements may have used any of our builds. Put on one zero, their energies agreed within 0.13 meV per atom in nine of ten, but about one magnetic run in fifty ended in another state."}, "notes": ["A learned potential took the relaxation's first steps, and DFT finished it. No distortion of lower symmetry was looked for, except any that an order of spins or orbitals brings, so the crystal may be unstable against one.", "The values with spin–orbit coupling rest on a further run, with no atom moved and the spins started along c. All the others leave it out. In our tests on six compounds, our DFT code and VASP differed by 0.01 eV per atom on average in the coupling's effect on the formation energy.", "The hull is built from a list of measured and predicted phases of these elements, in the same method. Most of those were relaxed by a learned potential and then loosely by DFT, which in a few left the potential's cell as it was.", "The energies of the metals with a U, and of O₂, F₂ and Cl₂, each have a shift that is fitted to measured formation enthalpies.", "A label such as Cs1 counts that element's sites, in the structure's order.", "The formation energy is relative to bcc Cs, hcp Tl, Cu's fitted energy and Cl₂'s fitted energy.", "Our list of phases has no other structure of this formula, so none was compared.", "Its gap is called direct or indirect in the zone of the magnetic cell, which is twice as large as the crystal's primitive cell and folds its bands.", "In our tests on five chlorides and bromides, the gap in r²SCAN with a U was up to 1.5 eV too narrow.", "r²SCAN+U+rVV10 can choose the wrong magnetic order, or give one to a crystal that really has none.", "Where Cu is beyond divalent, the gap and the moments can be false: r²SCAN with a U gave both to LaCuO₃, whose films are paramagnetic metals (Wang et al., arXiv:2504.07369, 2025).", "With a U, an order of the d orbitals can distort a crystal far more than it really does."], "caution": "Some of these results are doubtful; see the notes after them.", "structure": {"cell": {"a": 8.47, "c": 14.339}, "sites": [["Cs", "2a", 0, 0, 0], ["Cs", "2b", 0, 0, 0.5], ["Tl", "8j", 0.166, 0.666, 0.25], ["Cu", "4c", 0, 0.5, 0], ["Cl", "4e", 0, 0, 0.2576], ["Cl", "16k", 0.1299, 0.3463, 0.1022]], "relaxed_in": "r²SCAN+U+rVV10 (U = 3 eV on Cu)", "before_relaxation": {"source": "a calculated one from the Alexandria database", "space_group": "I4/mcm", "cell": {"a": 8.718, "c": 14.622}, "sites": [["Cs", "4a", 0, 0, 0.25], ["Tl", "8h", 0.1736, 0.6736, 0], ["Cu", "4b", 0, 0.5, 0.25], ["Cl", "4c", 0, 0, 0], ["Cl", "16l", 0.1386, 0.6386, 0.3526]]}}, "values": {"formation_energy_eV_per_atom": -1.284, "energy_above_hull_meV_per_atom": 24, "band_gap_eV": 0.38, "gap_is_direct": true, "least_direct_gap_eV": 0.38, "density_g_per_cm3": 5.05, "volume_Å3_per_atom": 28.57, "magnetic_order": "antiferromagnetic", "kind_of_order_is_decided_in_this_method": true, "net_moment_μB_per_formula_unit": 0.0, "formation_energy_with_spin_orbit_eV_per_atom": -1.244, "band_gap_with_spin_orbit_eV": 0.37, "dimensions_of_bonding": 3, "is_polar": false, "nearest_neighbours_Å": {"Cu–Cl": 2.25, "Tl–Cl": 3.13, "Cs–Cl": 3.46}, "neighbours": {"Cs1": "10 Cl (8 at 3.46 and 2 at 3.69 Å)", "Cs2": "10 Cl (2 at 3.48 and 8 at 3.70 Å)", "Tl": "8 Cl at 3.13 to 3.45 Å", "Cu": "4 Cl at 2.25 Å [CuCl₄ tetrahedron, angles 99 to 121°]", "Cl1": "4 Tl at 3.16 Å and 2 Cs at 3.48 and 3.69 Å", "Cl2": "1 Cu at 2.25 Å, 3 Tl (1 at 3.13, 1 at 3.28 and 1 at 3.45 Å) and 2 Cs at 3.46 and 3.70 Å"}, "shortest_distances_of_other_pairs_Å": {"Tl–Tl": 3.98}, "lowest_mixture_of_other_formulas": [{"formula": "CsCuCl3", "space_group": "P6_122", "share_of_atoms": 0.556, "formation_energy_eV_per_atom": -1.427, "structure_is_from": "the Materials Project"}, {"formula": "TlCl", "space_group": "Pm-3m", "share_of_atoms": 0.444, "formation_energy_eV_per_atom": -1.158, "structure_is_from": "the Materials Project"}], "energy_above_that_mixture_meV_per_atom": 24}, "notes_on_the_results": {"notes": ["The crystal's relaxation began in space group I4/mcm with 18 atoms in the primitive cell, and didn't keep that symmetry.", "Through its 8 Cl, Tl shares faces with 5 Tl, edges with 2 Cu, and corners with 2 Tl and 2 Cu. Through its 4 Cl, Cu shares edges with 4 Tl, and corners with 4 Tl. That count leaves out Cs.", "Occupations of the d shells' natural orbitals, out of 1 for each spin, with U = 3 eV on Cu: Cu, majority 1.00 × 2, 0.99 × 3 and minority 1.00 × 2, 0.99 × 2, 0.48.", "The electrons with a U may settle in several states, and this is the lowest that a search found in this cell. The orbitals with a U have less symmetry than the starting structure, and the atoms were free to follow.", "Spin–orbit coupling changes the gap by at most a third, and on average narrows the direct gaps by under a third of the least one, so the bands are taken not to be inverted by it. Its band edges weren't searched for again with spin–orbit coupling, so its gap with that may be too wide."]}, "run_times": {"relaxation_and_ground_state": ["The learned potential PET-MAD, first guess at the structure, which DFT may not use (18 atoms): 13 s on 4 vCPUs (Intel Xeon).", "Our DFT code, r²SCAN+U+rVV10 single point (18 atoms, 16 k-points, spin-polarised): 2.3 min on 4 vCPUs (Intel Xeon).", "Our DFT code, r²SCAN+U+rVV10 search for the lowest filling of the orbitals, 3 runs (spin-polarised, light settings): from 70 s to 16 min (both of those: 18 atoms, 9 k-points) on 4 vCPUs (Intel Xeon), summing to 18 min.", "Our DFT code, r²SCAN+U+rVV10 single point, 7 runs (18 atoms): from 25 s (16 k-points, spin-polarised) to 55 s (36 k-points, spin-polarised, light settings) on 4 vCPUs (Intel Xeon), summing to 4.4 min.", "Our DFT code, r²SCAN+U+rVV10 single point, 11 runs (spin-polarised): from 10 s (36 atoms, 8 k-points, light settings) to 54 s (36 atoms, 32 k-points, light settings) on 16 vCPUs (Intel Xeon), summing to 4.7 min.", "Our DFT code, r²SCAN+U+rVV10 relaxation, 6 runs (spin-polarised): from 16 s (18 atoms, 36 k-points, 2 steps) to 2.5 min (36 atoms, 64 k-points, 4 steps) on 16 vCPUs (Intel Xeon), summing to 5.3 min.", "Our DFT code, r²SCAN+U+rVV10 single point with band energies, 3 runs (36 atoms, spin-polarised): from 37 s (16 k-points, bands at 8 k-points) to 2.5 min (64 k-points, bands at 32 k-points) on 16 vCPUs (Intel Xeon), summing to 5.2 min.", "Our DFT code, r²SCAN+U+rVV10+SOC single point with band energies (36 atoms, 16 k-points, bands at 8 k-points): 89 s on 16 vCPUs (Intel Xeon).", "Together these used 6.1 vCPU-hours."]}}